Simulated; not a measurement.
{"formula": "V2FeSi", "space_group": "Ama2", "property": "electric field gradients and quadrupole couplings", "method": {"name": "r²SCAN", "program": "dft", "known_error": "In our tests on 74 crystals, none a known magnet or with a U, 83 quadrupole couplings lay typically 10% from the measured ones, but small ones can be far off, and in four salts with nearly degenerate d orbitals Fe's Mössbauer splittings were mostly 1.6 to 3 times too large."}, "notes": ["The gradients are for atoms at rest. Vzz is the tensor's principal value of largest size. A coupling is the size of eQVzz/h, for the isotope's tabulated quadrupole moment Q (Stone, IAEA, INDC(NDS)-0833, 2021). A site's number counts its element's sites in the structure's order.", "The gradients are those of the magnetic state, whose order, uneven filling of the orbitals or slight distortion can give a site a gradient or an asymmetry that the structure's symmetry forbids. Where it makes a site's atoms differ, the largest is given. An NQR line leaves out the hyperfine field of that order, which would split it.", "The remaining notes are on the crystal's structure and ground state.", "r²SCAN puts the magnetic metals Cr, Fe and Co too low in energy beside many of their compounds, so one that has been made can seem unstable, most of all where that element is among its competing phases.", "r²SCAN can give a metal moments that are too large, or that the real one lacks, and can choose the wrong order."], "caution": "Some of these results are doubtful; see the notes after them.", "values": {"sites": {"V1": {"Vzz_1e21_V_per_m2": 2.43, "asymmetry": 0.0, "Vzz_axis": "at 13° to its shortest bond (to V)", "isotope": "51V", "quadrupole_coupling_size_MHz": 3.05, "highest_NQR_line_MHz": 0.654}, "V2": {"Vzz_1e21_V_per_m2": -1.09, "asymmetry": 0.55, "Vzz_axis": "at 66° to its shortest bond (to Fe)", "isotope": "51V", "quadrupole_coupling_size_MHz": 1.37, "highest_NQR_line_MHz": 0.285}, "Fe": {"Vzz_1e21_V_per_m2": 0.4, "asymmetry": 0.26}, "Si": {"Vzz_1e21_V_per_m2": 1.08, "asymmetry": 0.85}}}, "structure": {"cell": {"a": 4.54, "b": 6.512, "c": 6.523}, "sites": [["V", "4a", 0, 0, 0], ["V", "4b", 0.25, 0.1187, 0.3739], ["Fe", "4b", 0.25, 0.3714, 0.1185], ["Si", "4b", 0.25, 0.2447, 0.7457]], "relaxed_in": "r²SCAN", "starting_structure": "a calculated one from the Materials Project"}, "ground_state": {"method": "r²SCAN", "program": "dft", "energy_above_hull_meV_per_atom": 49, "magnetic_order": "antiferromagnetic"}, "notes_on_the_results": {"notes": ["By Löwdin's projections, V1's d orbitals hold 4.12 electrons, and dxy + dx²−y² − (dxz + dyz)/2 − dz² is −0.20, with z along the axis of Vzz; V2's d orbitals hold 4.07 electrons, and dxy + dx²−y² − (dxz + dyz)/2 − dz² is −0.05, with z along the axis of Vzz. These counts move charge from anions to cations, so they compare only between sites with like neighbours, and to about 0.03 electron. A positive imbalance makes Vzz more positive, but uneven p orbitals, which aren't counted, often outweigh it.", "At Fe and Si, a coarser mesh of k-points may change the gradient by up to a quarter, or by 0.04 × 10²¹ V/m² where it is small.", "Where the asymmetry is near 1, Vzz's sign and axis say little."]}, "run_times": {"this_property": ["r²SCAN single point with electric field gradients, 2 runs (16 atoms, spin-polarised): 51 s (480 k-points) and 1.7 min (980 k-points) on 16 vCPUs (AMD EPYC).", "r²SCAN single point (16 atoms, 448 k-points, spin-polarised): 62 s on 16 vCPUs (AMD EPYC).", "Together these used 57 vCPU-minutes."]}}